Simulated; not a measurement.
{"material": "amorphous SiO₂/largely crystalline HfO₂ with an oxide layer of 75% Al and 25% Sc", "family": "dipole layers between amorphous silica and largely crystalline hafnia", "design": {"dopant": "Sc", "codopant": "Al", "share": 75}, "added_cations_1e14_per_cm2": {"Al": 5.44, "Sc": 1.81}, "method": "Learned potentials made this structure. NEP89 quenched the two films, and PET-MAD relaxed them, and then, with every mass set to 25 u, melted the middle of the stack at 5000 K, held it at 3200 K for 4.5 ps, cooled it to 1400 K in 9 ps and then to 100 K, and relaxed it. r²SCAN at 500 eV (PAW, Γ point, dipole correction) then relaxed it for up to 12 steps, towards 0.12 eV/Å. Atoms tagged 0 stayed where the potentials put them, and those tagged 2 moved as one body. The undoped stacks' and crystalline oxides' values were calculated beforehand in the DFT code, with the same PAW files. A threshold shift is the vacuum step of a blank, which is the same stack with a layer of HfO₂, less this stack's.", "check_against_measurements": "This method missed its check: for six elements, differences between mean shifts were 0.32 V off, where 0.25 was allowed and predicting no change gives 0.44. That supports a large change's direction, and not its size. The other quantities are unchecked. Measured with Al alone, in other stacks: +40 mV for each 10¹⁴/cm² (Suarez-Segovia et al., IEEE Electron Device Letters), and +0.12 V for 0.56 nm of its oxide (Zheng et al., IEEE Transactions on Electron Devices, 2022). Measured with Sc alone, in other stacks: −0.05 V for a whole film of its oxide, with fixed charge taken out (Adachi et al., ECS Transactions 11(4), 157, 2007).", "limits": "There is no silicon channel, gate metal or fixed charge, and the layer was put at the interface by hand. The potentials have no explicit long-range electrostatics. PET-MAD's energies favour large dipoles more than r²SCAN's do, so it probably exaggerates differences between layers. The slab's free faces can set its gap. The melt's height is fixed by an assumed volume for each oxide, which the added thickness mostly repeats.", "note": "This is one small glass. Its step scatters from glass to glass by 0.6 to 1.2 V, depending on the layer, so only the mean of many is a prediction. A state's shares are as the DFT code divides it among the atoms, and another division would give other shares.", "zero_of_the_shifts": "The blank only adds HfO₂ to HfO₂, which should shift nothing, yet its vacuum step lies 0.26 ± 0.05 V from that of the stack with no layer, for an unknown cause. So the zero of these shifts is unsure by about that much, and those from the blank were mostly more negative than the measured ones.", "threshold_shift_of_all_cells_V": {"mean": 0.098, "standard_error": 0.076, "cells": 128, "mean_from_the_stack_with_no_layer": 0.363}, "r2SCAN": {"vacuum_step_hafnia_less_silica_eV": -2.863, "slab_gap_eV": 3.313, "highest_filled_state_shares": {"O": 0.95, "Si": 0.03, "Hf": 0.0, "Sc": 0.0, "Al": 0.01}, "lowest_empty_state_shares": {"O": 0.39, "Si": 0.0, "Hf": 0.61, "Sc": 0.0, "Al": 0.0}, "threshold_shift_V": 1.173, "largest_force_left_eV_per_angstrom": 0.12, "dopants": {"Al": {"effective_coordination_number": 4.12, "oxygen_bond_angstrom": 1.784, "share_of_its_oxygens_on_Si": 0.2, "share_of_its_oxygens_on_Hf": 0.75}, "Sc": {"effective_coordination_number": 4.39, "oxygen_bond_angstrom": 2.061, "share_of_its_oxygens_on_Si": 0.5, "share_of_its_oxygens_on_Hf": 0.6}}, "Si_O_Si_bridges": 41, "oxygens_on_one_Si": 14, "O_O_bonds": 0}, "structure_from_the_learned_potentials": {"cell_angstrom": [10.5, 10.5, 29.0], "elements": "O O O O O O O O O Si O O Si Si O Si Si Si O O O O O O O Si O O O O O Si O O O O O O O O O O Si Si Si O Si O O O Si O O O Si Si O O Si Si Si O Si O Si Si O O Si O Si Si O Hf O O O O O O O Hf Hf O O O Hf Hf O Hf O O O Hf Hf O Hf O O O Hf O O O O O O Hf O O O O Hf O O Hf O Hf Hf O O O O Hf O Hf O O O O O Hf O Hf Hf O Hf Hf O Hf O Hf O O O Sc Al Al O O O O Al O O O Al Sc O Al O Al O O", "tags": "10010001001010111010110111011000110111100011001000000010111011111011000022212112122111212112221111111212121121222111112212211211122222122122212211111111111111111111", "positions_angstrom": [[2.532, 2.549, 10.283], [7.977, 2.748, 7.116], [0.426, 9.484, 7.698], [9.913, 2.268, 13.795], [2.584, 2.646, 5.988], [4.185, 0.449, 6.45], [9.515, 9.741, 5.512], [1.777, 5.247, 10.214], [2.039, 4.202, 8.015], [7.746, 1.691, 8.312], [9.485, 0.201, 12.247], [6.371, 1.012, 7.855], [2.206, 1.069, 9.736], [0.568, 9.525, 6.072], [6.492, 2.045, 12.324], [5.275, 4.95, 9.942], [1.968, 3.853, 11.092], [9.56, 9.828, 8.486], [5.542, 0.685, 10.35], [1.297, 8.131, 5.574], [8.51, 5.825, 10.519], [3.212, 10.321, 10.046], [8.597, 4.931, 5.874], [9.472, 4.857, 12.982], [7.488, 2.245, 9.814], [0.004, 3.655, 13.217], [0.085, 3.268, 6.486], [6.602, 6.79, 18.29], [5.373, 6.107, 11.123], [8.351, 9.051, 7.731], [9.152, 0.88, 8.316], [5.559, 10.349, 7.108], [1.07, 4.122, 14.36], [0.568, 3.35, 11.738], [2.138, 6.81, 7.75], [0.778, 0.64, 10.341], [9.532, 9.309, 10.0], [7.211, 3.164, 14.725], [2.915, 4.183, 12.315], [9.245, 4.48, 8.458], [2.243, 1.184, 8.141], [7.773, 6.522, 7.826], [8.283, 5.533, 12.105], [4.955, 7.459, 11.949], [9.147, 3.828, 6.95], [1.614, 5.299, 5.692], [6.142, 2.127, 10.734], [8.038, 7.598, 5.489], [1.598, 0.23, 5.739], [6.657, 4.666, 9.085], [1.607, 3.85, 6.496], [4.051, 5.562, 9.008], [10.165, 6.702, 6.854], [6.602, 9.758, 5.968], [3.55, 0.803, 15.039], [1.216, 6.734, 6.415], [8.514, 0.371, 14.81], [8.065, 6.954, 12.785], [4.761, 9.864, 9.868], [2.69, 1.112, 6.571], [6.387, 3.344, 13.31], [0.916, 8.936, 11.833], [10.452, 9.988, 11.146], [5.054, 8.67, 10.903], [9.759, 0.675, 13.761], [8.066, 5.465, 9.006], [5.126, 3.409, 10.508], [5.146, 1.151, 15.357], [8.619, 6.443, 6.453], [5.19, 9.317, 8.34], [2.451, 5.576, 8.763], [8.099, 9.102, 6.119], [5.654, 3.977, 21.694], [4.185, 7.478, 23.081], [2.889, 2.231, 23.456], [5.483, 4.491, 17.09], [5.331, 9.227, 23.507], [9.636, 6.082, 19.219], [0.165, 4.028, 17.529], [8.184, 3.979, 21.504], [9.435, 7.738, 14.984], [6.771, 5.727, 21.985], [1.52, 2.23, 21.981], [5.812, 0.015, 17.677], [8.056, 4.411, 18.745], [7.123, 8.935, 15.879], [1.522, 9.229, 21.979], [1.403, 4.896, 16.261], [0.082, 2.227, 23.508], [2.56, 8.613, 16.886], [8.148, 5.633, 16.249], [2.89, 9.232, 23.454], [2.888, 5.733, 23.455], [4.184, 0.477, 23.084], [10.16, 4.068, 19.392], [1.398, 2.689, 19.835], [5.095, 0.538, 19.446], [4.915, 3.613, 13.842], [3.249, 0.1, 13.652], [3.128, 10.444, 16.373], [4.21, 6.835, 14.654], [2.935, 7.479, 21.497], [2.555, 8.03, 14.996], [5.329, 5.727, 23.506], [8.851, 7.905, 17.747], [8.139, 5.73, 23.46], [1.227, 6.684, 17.037], [6.958, 0.819, 16.044], [0.404, 3.98, 21.695], [4.676, 9.045, 19.594], [0.406, 7.48, 21.694], [0.083, 9.229, 23.507], [9.435, 7.479, 23.087], [6.561, 1.938, 19.883], [9.185, 2.138, 19.296], [2.858, 3.95, 19.4], [1.471, 5.403, 19.847], [7.538, 7.222, 14.638], [4.183, 3.976, 23.085], [8.185, 0.479, 21.502], [0.639, 9.18, 17.198], [8.141, 2.231, 23.461], [8.186, 7.478, 21.502], [9.56, 9.324, 15.99], [4.175, 5.935, 19.325], [6.772, 2.229, 21.986], [4.321, 7.338, 16.781], [3.005, 2.364, 15.189], [6.027, 5.873, 15.018], [2.934, 0.479, 21.498], [5.656, 0.479, 21.694], [9.437, 0.478, 23.085], [0.406, 0.479, 21.69], [1.52, 5.73, 21.981], [6.939, 8.761, 17.957], [5.331, 2.228, 23.511], [6.772, 9.228, 21.984], [9.017, 0.129, 19.58], [5.658, 7.478, 21.693], [9.434, 3.978, 23.088], [8.14, 9.231, 23.459], [0.294, 7.632, 18.708], [2.932, 3.979, 21.5], [0.082, 5.729, 23.509], [2.878, 4.095, 17.407], [4.401, 2.817, 16.824], [8.274, 6.049, 17.988], [6.847, 4.486, 15.877], [2.303, 8.143, 18.939], [7.046, 4.519, 12.39], [3.473, 7.368, 12.674], [10.403, 9.295, 19.835], [3.172, 3.776, 13.96], [7.242, 9.562, 19.81], [8.432, 10.467, 17.579], [0.36, 10.213, 14.498], [3.702, 7.592, 19.831], [2.147, 9.013, 13.28], [3.178, 5.215, 15.042], [5.064, 6.05, 17.792], [5.717, 7.742, 13.403], [7.588, 2.775, 18.728], [6.933, 2.44, 17.15], [4.067, 2.16, 18.773]]}, "structure_after_r2SCAN": {"cell_angstrom": [10.5, 10.5, 29.0], "elements": "O O O O O O O O O Si O O Si Si O Si Si Si O O O O O O O Si O O O O O Si O O O O O O O O O O Si Si Si O Si O O O Si O O O Si Si O O Si Si Si O Si O Si Si O O Si O Si Si O Hf O O O O O O O Hf Hf O O O Hf Hf O Hf O O O Hf Hf O Hf O O O Hf O O O O O O Hf O O O O Hf O O Hf O Hf Hf O O O O Hf O Hf O O O O O Hf O Hf Hf O Hf Hf O Hf O Hf O O O Sc Al Al O O O O Al O O O Al Sc O Al O Al O O", "tags": "10010001001010111010110111011000110111100011001000000010111011111011000022212112122111212112221111111212121121222111112212211211122222122122212211111111111111111111", "positions_angstrom": [[2.575, 2.548, 10.279], [7.977, 2.748, 7.116], [0.426, 9.484, 7.698], [10.016, 2.338, 13.819], [2.584, 2.646, 5.988], [4.185, 0.449, 6.45], [9.515, 9.741, 5.512], [1.791, 5.253, 10.218], [2.039, 4.202, 8.015], [7.746, 1.691, 8.312], [9.546, 0.266, 12.233], [6.371, 1.012, 7.855], [2.231, 1.074, 9.729], [0.568, 9.525, 6.072], [6.544, 2.105, 12.317], [5.281, 4.962, 9.932], [2.023, 3.857, 11.075], [9.56, 9.828, 8.486], [5.546, 0.711, 10.368], [1.297, 8.131, 5.574], [8.552, 5.861, 10.491], [3.23, 10.323, 10.054], [8.597, 4.931, 5.874], [9.535, 4.909, 12.963], [7.496, 2.257, 9.811], [0.079, 3.724, 13.213], [0.085, 3.268, 6.486], [6.77, 6.852, 18.24], [5.406, 6.127, 11.102], [8.351, 9.051, 7.731], [9.152, 0.88, 8.316], [5.559, 10.349, 7.108], [1.153, 4.223, 14.332], [0.632, 3.373, 11.745], [2.138, 6.81, 7.75], [0.801, 0.659, 10.328], [9.539, 9.322, 10.008], [7.344, 3.258, 14.67], [3.004, 4.193, 12.271], [9.245, 4.48, 8.458], [2.243, 1.184, 8.141], [7.773, 6.522, 7.826], [8.359, 5.591, 12.076], [5.021, 7.494, 11.903], [9.147, 3.828, 6.95], [1.614, 5.299, 5.692], [6.156, 2.152, 10.732], [8.038, 7.598, 5.489], [1.598, 0.23, 5.739], [6.657, 4.666, 9.085], [1.607, 3.85, 6.496], [4.051, 5.562, 9.008], [10.165, 6.702, 6.854], [6.602, 9.758, 5.968], [3.648, 0.894, 14.961], [1.216, 6.734, 6.415], [8.624, 0.413, 14.755], [8.173, 7.025, 12.736], [4.783, 9.891, 9.855], [2.69, 1.112, 6.571], [6.481, 3.416, 13.28], [0.943, 8.972, 11.835], [10.478, 10.011, 11.129], [5.121, 8.7, 10.87], [9.867, 0.751, 13.728], [8.066, 5.465, 9.006], [5.139, 3.428, 10.516], [5.249, 1.227, 15.285], [8.619, 6.443, 6.453], [5.19, 9.317, 8.34], [2.451, 5.576, 8.763], [8.099, 9.102, 6.119], [5.946, 4.077, 21.594], [4.476, 7.578, 22.981], [3.18, 2.331, 23.356], [5.66, 4.562, 17.035], [5.623, 9.327, 23.407], [9.814, 6.151, 19.142], [0.348, 4.086, 17.46], [8.476, 4.079, 21.404], [9.55, 7.844, 14.926], [7.062, 5.827, 21.885], [1.812, 2.33, 21.882], [5.958, 0.099, 17.619], [8.239, 4.485, 18.645], [7.207, 9.011, 15.835], [1.813, 9.329, 21.879], [1.555, 4.997, 16.199], [0.374, 2.327, 23.408], [2.7, 8.722, 16.829], [8.3, 5.733, 16.176], [3.181, 9.332, 23.354], [3.18, 5.833, 23.355], [4.476, 0.577, 22.984], [10.357, 4.148, 19.31], [1.638, 2.792, 19.753], [5.305, 0.636, 19.391], [5.03, 3.706, 13.864], [3.348, 0.176, 13.581], [3.238, 10.555, 16.306], [4.33, 6.934, 14.608], [3.226, 7.579, 21.397], [2.685, 8.134, 14.956], [5.621, 5.827, 23.407], [8.998, 7.994, 17.701], [8.43, 5.83, 23.361], [1.402, 6.774, 17.007], [7.065, 0.86, 15.96], [0.696, 4.08, 21.595], [4.908, 9.114, 19.496], [0.697, 7.58, 21.594], [0.374, 9.329, 23.407], [9.727, 7.579, 22.987], [6.805, 2.023, 19.793], [9.392, 2.229, 19.178], [3.087, 4.056, 19.29], [1.69, 5.506, 19.768], [7.658, 7.321, 14.58], [4.475, 4.077, 22.985], [8.476, 0.579, 21.402], [0.789, 9.258, 17.148], [8.432, 2.331, 23.362], [8.478, 7.578, 21.403], [9.709, 9.411, 15.946], [4.345, 6.022, 19.225], [7.063, 2.329, 21.887], [4.472, 7.438, 16.74], [3.104, 2.449, 15.115], [6.148, 5.985, 15.0], [3.226, 0.579, 21.398], [5.948, 0.579, 21.595], [9.729, 0.578, 22.985], [0.697, 0.579, 21.591], [1.811, 5.831, 21.881], [7.065, 8.828, 17.902], [5.623, 2.328, 23.411], [7.064, 9.329, 21.884], [9.204, 0.226, 19.441], [5.95, 7.578, 21.594], [9.726, 4.078, 22.988], [8.432, 9.331, 23.36], [0.466, 7.716, 18.662], [3.223, 4.079, 21.4], [0.373, 5.829, 23.409], [3.054, 4.173, 17.306], [4.578, 2.894, 16.729], [8.448, 6.137, 17.917], [6.999, 4.591, 15.802], [2.469, 8.273, 18.906], [7.107, 4.599, 12.359], [3.55, 7.417, 12.648], [10.563, 9.395, 19.769], [3.289, 3.86, 13.914], [7.435, 9.668, 19.736], [8.573, 10.543, 17.486], [0.494, 10.312, 14.458], [3.899, 7.69, 19.707], [2.239, 9.074, 13.222], [3.296, 5.317, 14.971], [5.241, 6.13, 17.698], [5.815, 7.805, 13.336], [7.786, 2.851, 18.595], [7.057, 2.479, 17.069], [4.304, 2.281, 18.712]]}, "run_times": ["melt and quench of 2 cells with the learned potential PET-MAD, 64 runs (164 atoms): 2,439 to 7,395 s each on 4 vCPUs (AMD EPYC, Intel Xeon).", "r²SCAN relaxation, 128 runs (164 atoms): 96 to 941 s each on 16 vCPUs (AMD EPYC, Intel Xeon).", "HSE06 single point, 4 runs (164 atoms): 360 to 808 s each on 16 vCPUs (AMD EPYC, Intel Xeon)."]}